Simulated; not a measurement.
{"formula": "Zr2Co21B6", "space_group": "Fm-3m", "property": "optical response and colour of a metal", "method": {"name": "r²SCAN", "program": "dft", "known_error": "In our tests on 21 metals, its reflectance near 633 nm missed the measured one by 4 percentage points in the median, but by 19 to 28 in copper, TiN and AuAl₂, and in an earlier test by 38 in VN."}, "notes": ["The spectrum is that of independent particles, without local fields or spin–orbit coupling. The free electrons' damping isn't calculated, but taken as 0.1 eV. The transitions between bands are smeared by 0.1 eV, and their lifetimes, which would smooth peaks and dips, are left out.", "A reflectance is a flat surface's at normal incidence, and the colour is that of its mirror reflection in daylight. They and ε are means over polarisations. The film is free-standing and has that mean ε, and the sunlight is AM1.5G. The sphere is far smaller than the wavelength, and a value for a range is a mean over photon energy. The dip is the lowest clear local minimum from 390 to 750 nm, and its place is only rough.", "These are the figures of the magnetic order that is given, and can change much with that order. The plasma energy and colour can be far off if the moments are false.", "The lowest plasmon is taken as the first energy at which ε₁ rises through zero with an ε₂ under 2, or under 5 if that zero is sharp. The strongest peak of energy loss can lie far higher. Over 8 eV ε₁ often grazes zero, so the plasmon can be many eV wide, and another zero could have counted. Its energy hasn't been tested against measurement.", "The remaining notes are on the crystal's structure and ground state.", "r²SCAN puts the magnetic metals Cr, Fe and Co too low in energy beside many of their compounds, so one that has been made can seem unstable, most of all where that element is among its competing phases.", "r²SCAN can give a metal moments that are too large, or that the real one lacks, and can choose the wrong order."], "structure": {"cell": {"a": 10.542}, "sites": [["Zr", "8c", 0.25, 0.25, 0.25], ["Co", "4a", 0, 0, 0], ["Co", "32f", 0.3865, 0.3865, 0.3865], ["Co", "48h", 0, 0.1717, 0.1717], ["B", "24e", 0.2704, 0, 0]], "relaxed_in": "r²SCAN", "starting_structure": "a measured one from the Crystallography Open Database"}, "values": {"unscreened_plasma_energy_of_free_electrons_eV": 2.72, "lowest_plasmon_eV": 20.72, "interband_onset_eV": null, "reflectance_percent": {"450 nm": 52, "550 nm": 58, "633 nm": 58, "650 nm": 57}, "permittivity_at_633_nm": {"ε1": 2.4, "ε2": 28}, "dip_in_reflectance": {"wavelength_nm": 420, "reflectance_percent": 50}, "interband_ε2": {"0.5 eV": 88, "0.75 eV": 46, "1 eV": 33, "1.25 eV": 35, "1.5 eV": 30, "2 eV": 28, "3 eV": 17, "5 eV": 8.5}, "colour_CIELAB": {"L*": 81, "a*": -2, "b*": 6, "C*": 6}, "sunlight_absorbed_by_an_opaque_piece_percent": 41, "daylight_through_a_10_nm_film_percent": 18, "absorption_of_a_small_sphere_in_water_um2_per_um3": {"400 to 700 nm": 13, "700 to 1350 nm": 4.4}, "mean_interband_ε2_from_800_to_2500_nm": 42}, "ground_state": {"method": "r²SCAN", "program": "dft", "energy_above_hull_meV_per_atom": 55, "magnetic_order": "ferromagnetic"}, "notes_on_the_results": {"notes": ["The DFT code found the electrons' ground state again for the spectrum, with its own PAW datasets, at the structure that an earlier build had relaxed. The spectrum's ε₁ includes, at each photon energy, the part from the empty bands above those that are summed, and from the atoms' cores where their datasets allow that.", "The mean ε₁ first rises through zero at 0.96 eV, but with an ε₂ of 34 that is too damped to count as a plasmon. The lowest zero that is sharp, or has little loss, is the plasmon at 20.72 eV.", "The mean ε₂ of the transitions between bands is already over 1 at 0.3 eV, the lowest energy that is looked at, so no onset is given. A clear window, in which it stays under 1 just above the plasmon, is looked for only where the plasmon lies under 5 eV.", "The absorption of a small sphere of it in water has no strong, clear peak between 0.5 and 5 eV, but rises to 61 μm² per μm³ by 5 eV. The sphere's plasmon needs ε₁ near −3.5 and a small ε₂."]}, "run_times": {"this_property": ["r²SCAN single point with independent-particle optics (29 atoms, 7×7×7 k-mesh, 214 empty bands, k·p interpolation between the k-points, spin-polarised): 4.6 min on 16 vCPUs (Intel Xeon)."]}}